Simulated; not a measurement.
{"material": "Mg(0001) on SiC(10−10) (4H structure)", "family": "metal films on covalent crystals", "design": {"metal": "Mg(0001)", "substrate": "4H-SiC(10-10)"}, "interface": "Mg(0001) on SiC(10−10) (4H structure)", "metal_structure": "hcp", "model": "A clean film on a clean face, at 0 K. It is strained to a common cell with at least six of its atoms to a layer, and never to a smaller one or a multiple of that, even where the two lattices match, so it usually meets the face at many different sites. The work of adhesion is the work to part them, or twice the metal's surface energy if that is less. The contact angle follows from it by the Young–Dupré equation.", "method": "r²SCAN+rVV10 with PAW at 450 eV, in the DFT code. The learned potential PET-MAD searched for the face's reconstruction and the film's placing, and DFT relaxed the lowest that it found, with the ceramic's lower half held and the film's outer layers rigid. There is no dipole correction. Each material's crystal and surface energy, and an insulator's band edges, were calculated once beforehand, and aren't among this design's timed runs.", "check_against_measurements": {"summary": "This method failed its check. The work of adhesion was compared with published wetting, mostly read at second hand. Nearly all is of liquid drops, whose works were divided by 0.78, the median ratio of the liquids' measured tensions to the calculated surface energies. On 27 pairs, changes were 0.65 J/m² off, where 0.45 was allowed and predicting none gives 0.61, and the values were 0.7 J/m² too high on average, perhaps because the measured faces were oxidised. Changes of metal on one crystal were 0.44 off, against 0.70, and changes of crystal 0.92, against 0.36. The angle was not scored, and the height and the barrier are unchecked. Only six of the listed crystals were compared, and no film of Sb, Bi or a compound.", "properties": {}}, "known_limit": "The work to part is the strained film's, while the metal's surface energy is the unstrained one. The contact angle, the cap on the work of adhesion and any interface energy therefore mix the two, and may be biased where the strain changes the film's area by over 5%, as it does in this cell. The size of that bias wasn't calculated.", "warnings": ["To fit the cell, the film is strained by over 7% in one direction, far more than a thick film would hold. The work to part is that strained film's, while the metal's surface energy, which sets the contact angle and caps the work of adhesion, is the unstrained one."], "work_of_adhesion_J_per_m2": 1.33, "work_to_part_J_per_m2": 2.45, "work_to_part_before_sides_relax_J_per_m2": 3.48, "work_to_part_by_PET_MAD_J_per_m2": 2.24, "given_back_as_sides_relax_J_per_m2": {"film": 0.28, "ceramic": 0.74}, "contact_angle_degrees": 0, "metal_surface_energy_J_per_m2": 0.66, "ceramic_surface_energy_mean_of_both_faces_J_per_m2": 3.38, "first_layer_above_highest_ceramic_atom_angstrom": 1.49, "first_layer_to_nearest_ceramic_atom": {"Mg–Si": {"least_angstrom": 2.62, "mean_angstrom": 2.73, "film_atoms": 13, "film_atoms_near_the_least": 13, "near_means_within_angstrom": 0.35}, "Mg–C": {"least_angstrom": 2.16, "mean_angstrom": 2.61, "film_atoms": 13, "film_atoms_near_the_least": 7, "near_means_within_angstrom": 0.35}}, "in_the_top_angstrom_of_a_cell_of_the_bare_face": "3 C and 3 Si", "area_angstrom2": 123.8, "film_principal_strains": [0.0714, 0.0126], "angle_as_laid_between_film_shortest_in_plane_bond_and_face_shortest_repeat_degrees": 13.2, "k_mesh": [3, 3, 1], "electron_barrier_with_HSE06_edges_eV": 1.54, "ceramic_HSE06_gap_on_its_mesh_eV": 3.14, "barrier_range_over_the_middle_atoms_eV": 0.82, "barrier_definition": "The bulk's HSE06 conduction edge, lined up on the electrostatic potential at the slab's middle atoms, less the slab's r²SCAN+rVV10 Fermi level. The range is the span of those atoms' line-ups. That span is between single sites of a thin, relaxed slab, and isn't the mean's error. In 173 test designs the innermost atoms alone moved the mean by at most about 0.25 eV.", "bulk_HSE06_and_r2SCAN_edges_seconds_on_16_CPUs": 20, "crystals": ["SiC is indexed in P63mc, with a = 3.075 Å, c = 10.067 Å, as DFT relaxed it. It started from the Materials Project's entry mp-11714, which PET-MAD relaxed first."], "structure_relaxed_by_PET_MAD": {"cell_angstrom": [[6.149, 10.067, 0.0], [-6.149, 10.067, 0.0], [0.0, 0.0, 30.007]], "elements": ["Si", "Si", "Si", "Si", "C", "C", "C", "C", "Si", "Si", "Si", "Si", "Si", "Si", "Si", "Si", "C", "C", "C", "C", "C", "C", "C", "C", "Si", "Si", "Si", "Si", "C", "C", "C", "C", "Si", "Si", "Si", "Si", "C", "C", "C", "C", "Si", "Si", "Si", "Si", "Si", "Si", "Si", "Si", "C", "C", "C", "C", "C", "C", "C", "C", "Si", "Si", "Si", "Si", "C", "C", "C", "C", "Si", "Si", "Si", "Si", "C", "C", "C", "C", "Si", "Si", "Si", "Si", "Si", "Si", "Si", "Si", "C", "C", "C", "C", "C", "C", "C", "C", "Si", "Si", "Si", "Si", "C", "C", "C", "C", "Si", "Si", "Si", "Si", "C", "C", "C", "C", "Si", "Si", "Si", "Si", "Si", "Si", "Si", "Si", "C", "C", "C", "C", "C", "C", "C", "C", "Si", "Si", "Si", "Si", "C", "C", "C", "C", "Mg", "Mg", "Mg", "Mg", "Mg", "Mg", "Mg", "Mg", "Mg", "Mg", "Mg", "Mg", "Mg", "Mg", "Mg", "Mg", "Mg", "Mg", "Mg", "Mg", "Mg", "Mg", "Mg", "Mg", "Mg", "Mg", "Mg", "Mg", "Mg", "Mg", "Mg", "Mg", "Mg", "Mg", "Mg", "Mg", "Mg", "Mg", "Mg", "Mg", "Mg", "Mg", "Mg", "Mg", "Mg", "Mg", "Mg", "Mg", "Mg", "Mg", "Mg", "Mg"], "positions_angstrom": [[4.612, 7.661, 5.551], [1.537, 7.661, 5.551], [-4.612, 7.661, 5.551], [-1.537, 7.661, 5.551], [4.612, 9.376, 5.5], [1.537, 9.376, 5.5], [-4.612, 9.376, 5.5], [-1.537, 9.376, 5.5], [-3.075, 10.15, 6.136], [-0.0, 0.084, 6.136], [-0.0, 10.15, 6.136], [3.075, 10.15, 6.136], [-3.074, 15.031, 6.415], [0.0, 4.964, 6.415], [0.0, 15.031, 6.415], [3.075, 15.031, 6.415], [-3.074, 11.982, 6.32], [0.0, 1.916, 6.32], [0.0, 11.982, 6.32], [3.075, 11.982, 6.32], [3.075, 6.797, 6.117], [0.0, 6.797, 6.117], [0.0, 16.863, 6.117], [-3.075, 6.797, 6.117], [-1.537, 12.534, 7.105], [-4.612, 12.534, 7.105], [1.538, 12.534, 7.105], [4.612, 12.534, 7.105], [-1.537, 14.439, 7.177], [1.538, 4.372, 7.177], [1.538, 14.439, 7.177], [-1.537, 4.372, 7.177], [3.075, 7.592, 8.034], [-0.0, 7.592, 8.034], [0.0, 17.659, 8.034], [-3.075, 7.592, 8.034], [3.075, 9.459, 8.021], [0.0, 9.459, 8.021], [0.0, 19.526, 8.021], [-3.075, 9.459, 8.021], [-1.537, 10.079, 8.9], [-4.612, 10.079, 8.9], [1.537, 10.079, 8.9], [4.612, 10.079, 8.9], [-1.537, 15.11, 8.969], [1.537, 5.043, 8.969], [1.537, 15.11, 8.969], [-1.537, 5.043, 8.969], [-1.537, 11.961, 8.959], [-4.612, 11.961, 8.959], [1.537, 11.961, 8.959], [4.612, 11.961, 8.959], [-1.537, 16.989, 8.884], [1.537, 6.922, 8.884], [1.537, 16.989, 8.884], [-1.537, 6.922, 8.884], [-3.075, 12.584, 9.816], [0.0, 2.517, 9.816], [0.0, 12.584, 9.816], [3.075, 12.584, 9.816], [-3.075, 14.477, 9.816], [-0.0, 4.41, 9.816], [0.0, 14.477, 9.816], [3.075, 14.477, 9.816], [4.61, 7.577, 10.709], [1.541, 7.575, 10.713], [-4.618, 7.575, 10.702], [-1.534, 7.573, 10.705], [4.612, 9.455, 10.705], [1.539, 9.452, 10.707], [-4.612, 9.453, 10.706], [-1.534, 9.451, 10.708], [-3.073, 10.073, 11.588], [0.0, 0.011, 11.592], [0.005, 10.07, 11.594], [3.076, 10.077, 11.593], [3.073, 5.052, 11.605], [0.002, 5.048, 11.598], [-0.0, 15.115, 11.603], [-3.077, 5.042, 11.597], [-3.072, 11.962, 11.598], [0.004, 1.899, 11.599], [0.005, 11.959, 11.604], [3.073, 11.965, 11.602], [3.077, 6.935, 11.61], [0.003, 6.929, 11.601], [-0.004, 16.999, 11.598], [-3.078, 6.923, 11.576], [-1.535, 12.592, 12.454], [1.542, 2.535, 12.456], [1.538, 12.602, 12.464], [-1.535, 2.532, 12.456], [-1.539, 14.479, 12.477], [1.54, 4.428, 12.486], [1.534, 14.492, 12.483], [-1.533, 4.421, 12.465], [-0.006, 17.636, 13.407], [3.076, 7.568, 13.432], [-3.083, 7.534, 13.37], [-0.009, 7.533, 13.423], [-0.002, 19.521, 13.385], [3.082, 9.455, 13.389], [-3.07, 9.436, 13.382], [0.01, 9.438, 13.399], [-1.531, 10.05, 14.281], [-4.608, 10.058, 14.279], [1.557, 10.072, 14.289], [4.62, 10.077, 14.294], [-1.531, 15.114, 14.25], [1.506, 5.068, 14.272], [1.558, 15.148, 14.268], [-1.543, 5.06, 14.242], [-1.526, 11.961, 14.232], [-4.602, 11.959, 14.223], [1.54, 11.964, 14.25], [4.611, 11.962, 14.231], [-1.538, 16.983, 14.33], [1.537, 6.946, 14.346], [1.537, 17.02, 14.311], [-1.556, 6.933, 14.31], [-3.068, 12.602, 15.098], [0.0, 2.545, 15.065], [0.006, 12.624, 15.109], [3.087, 12.646, 15.076], [-3.08, 14.495, 15.186], [0.001, 4.409, 15.15], [0.007, 14.516, 15.169], [3.091, 14.498, 15.109], [1.48, 11.147, 16.954], [2.074, 14.392, 17.025], [0.04, 16.888, 16.066], [-2.164, 19.323, 16.82], [3.11, 17.974, 16.013], [1.028, 20.583, 16.91], [-1.539, 22.258, 17.324], [4.383, 20.95, 16.91], [1.512, 23.942, 16.95], [-1.098, 25.607, 16.808], [4.845, 24.183, 16.973], [3.004, 26.654, 16.095], [6.602, 18.336, 16.137], [-3.135, 21.448, 19.591], [4.053, 14.51, 19.483], [1.73, 16.858, 19.039], [-0.559, 19.294, 19.372], [4.971, 17.701, 19.041], [2.699, 19.928, 19.41], [0.415, 22.355, 19.533], [5.923, 20.726, 19.496], [3.531, 23.088, 19.446], [1.184, 25.535, 19.406], [0.647, 13.766, 19.529], [-1.644, 16.279, 19.128], [2.091, 28.524, 19.099], [1.263, 11.903, 21.944], [2.209, 15.0, 21.944], [-0.156, 17.324, 21.944], [-2.522, 19.647, 21.944], [3.155, 18.098, 21.944], [0.79, 20.421, 21.944], [-1.576, 22.744, 21.944], [4.101, 21.195, 21.944], [1.736, 23.518, 21.944], [-0.63, 25.841, 21.944], [5.047, 24.293, 21.944], [2.682, 26.616, 21.944], [6.466, 18.872, 21.944], [-2.995, 21.453, 24.507], [4.101, 14.484, 24.507], [1.736, 16.807, 24.507], [-0.63, 19.13, 24.507], [5.047, 17.582, 24.507], [2.682, 19.905, 24.507], [0.317, 22.228, 24.507], [5.993, 20.679, 24.507], [3.628, 23.002, 24.507], [1.263, 25.325, 24.507], [0.79, 13.71, 24.507], [-1.576, 16.033, 24.507], [2.209, 28.423, 24.507]]}, "structure_relaxed_by_DFT": {"cell_angstrom": [[6.149, 10.067, 0.0], [-6.149, 10.067, 0.0], [0.0, 0.0, 30.007]], "elements": ["Si", "Si", "Si", "Si", "C", "C", "C", "C", "Si", "Si", "Si", "Si", "Si", "Si", "Si", "Si", "C", "C", "C", "C", "C", "C", "C", "C", "Si", "Si", "Si", "Si", "C", "C", "C", "C", "Si", "Si", "Si", "Si", "C", "C", "C", "C", "Si", "Si", "Si", "Si", "Si", "Si", "Si", "Si", "C", "C", "C", "C", "C", "C", "C", "C", "Si", "Si", "Si", "Si", "C", "C", "C", "C", "Si", "Si", "Si", "Si", "C", "C", "C", "C", "Si", "Si", "Si", "Si", "Si", "Si", "Si", "Si", "C", "C", "C", "C", "C", "C", "C", "C", "Si", "Si", "Si", "Si", "C", "C", "C", "C", "Si", "Si", "Si", "Si", "C", "C", "C", "C", "Si", "Si", "Si", "Si", "Si", "Si", "Si", "Si", "C", "C", "C", "C", "C", "C", "C", "C", "Si", "Si", "Si", "Si", "C", "C", "C", "C", "Mg", "Mg", "Mg", "Mg", "Mg", "Mg", "Mg", "Mg", "Mg", "Mg", "Mg", "Mg", "Mg", "Mg", "Mg", "Mg", "Mg", "Mg", "Mg", "Mg", "Mg", "Mg", "Mg", "Mg", "Mg", "Mg", "Mg", "Mg", "Mg", "Mg", "Mg", "Mg", "Mg", "Mg", "Mg", "Mg", "Mg", "Mg", "Mg", "Mg", "Mg", "Mg", "Mg", "Mg", "Mg", "Mg", "Mg", "Mg", "Mg", "Mg", "Mg", "Mg"], "positions_angstrom": [[4.612, 7.661, 5.551], [1.537, 7.661, 5.551], [-4.612, 7.661, 5.551], [-1.537, 7.661, 5.551], [4.612, 9.376, 5.5], [1.537, 9.376, 5.5], [-4.612, 9.376, 5.5], [-1.537, 9.376, 5.5], [-3.075, 10.15, 6.136], [-0.0, 0.084, 6.136], [-0.0, 10.15, 6.136], [3.075, 10.15, 6.136], [-3.074, 15.031, 6.415], [0.0, 4.964, 6.415], [0.0, 15.031, 6.415], [3.075, 15.031, 6.415], [-3.074, 11.982, 6.32], [0.0, 1.916, 6.32], [0.0, 11.982, 6.32], [3.075, 11.982, 6.32], [3.075, 6.797, 6.117], [0.0, 6.797, 6.117], [0.0, 16.863, 6.117], [-3.075, 6.797, 6.117], [-1.537, 12.534, 7.105], [-4.612, 12.534, 7.105], [1.538, 12.534, 7.105], [4.612, 12.534, 7.105], [-1.537, 14.439, 7.177], [1.538, 4.372, 7.177], [1.538, 14.439, 7.177], [-1.537, 4.372, 7.177], [3.075, 7.592, 8.034], [0.0, 7.592, 8.034], [0.0, 17.659, 8.034], [-3.075, 7.592, 8.034], [3.075, 9.459, 8.021], [0.0, 9.459, 8.021], [0.0, 19.526, 8.021], [-3.075, 9.459, 8.021], [-1.537, 10.079, 8.9], [-4.612, 10.079, 8.9], [1.537, 10.079, 8.9], [4.612, 10.079, 8.9], [-1.537, 15.11, 8.969], [1.537, 5.043, 8.969], [1.537, 15.11, 8.969], [-1.537, 5.043, 8.969], [-1.537, 11.961, 8.959], [-4.612, 11.961, 8.959], [1.537, 11.961, 8.959], [4.612, 11.961, 8.959], [-1.537, 16.989, 8.884], [1.537, 6.922, 8.884], [1.537, 16.989, 8.884], [-1.537, 6.922, 8.884], [-3.075, 12.584, 9.816], [0.0, 2.517, 9.816], [0.0, 12.584, 9.816], [3.075, 12.584, 9.816], [-3.075, 14.477, 9.816], [0.0, 4.41, 9.816], [0.0, 14.477, 9.816], [3.075, 14.477, 9.816], [4.607, 7.579, 10.707], [1.538, 7.576, 10.708], [-4.62, 7.576, 10.702], [-1.538, 7.575, 10.702], [4.609, 9.457, 10.699], [1.535, 9.453, 10.698], [-4.616, 9.453, 10.701], [-1.539, 9.452, 10.7], [-3.078, 10.074, 11.589], [-0.004, 0.012, 11.594], [-0.0, 10.072, 11.589], [3.072, 10.079, 11.59], [3.07, 5.054, 11.6], [0.001, 5.048, 11.594], [-0.003, 15.118, 11.599], [-3.079, 5.044, 11.594], [-3.076, 11.961, 11.594], [0.002, 1.9, 11.594], [-0.0, 11.96, 11.597], [3.069, 11.967, 11.595], [3.073, 6.936, 11.594], [-0.002, 6.929, 11.585], [-0.007, 17.0, 11.588], [-3.08, 6.925, 11.569], [-1.539, 12.593, 12.453], [1.54, 2.535, 12.458], [1.532, 12.604, 12.46], [-1.538, 2.532, 12.45], [-1.544, 14.48, 12.464], [1.536, 4.428, 12.476], [1.531, 14.494, 12.472], [-1.535, 4.422, 12.456], [-0.008, 17.639, 13.399], [3.07, 7.573, 13.413], [-3.08, 7.53, 13.367], [-0.013, 7.534, 13.402], [-0.01, 19.52, 13.375], [3.072, 9.457, 13.369], [-3.074, 9.434, 13.372], [0.001, 9.438, 13.375], [-1.535, 10.059, 14.279], [-4.614, 10.057, 14.283], [1.545, 10.079, 14.275], [4.606, 10.072, 14.301], [-1.541, 15.115, 14.236], [1.503, 5.072, 14.261], [1.556, 15.145, 14.258], [-1.542, 5.055, 14.232], [-1.529, 11.972, 14.225], [-4.605, 11.965, 14.221], [1.533, 11.975, 14.238], [4.606, 11.962, 14.21], [-1.545, 16.981, 14.306], [1.531, 6.949, 14.323], [1.535, 17.016, 14.301], [-1.551, 6.93, 14.307], [-3.071, 12.604, 15.096], [-0.012, 2.534, 15.063], [0.001, 12.633, 15.112], [3.084, 12.642, 15.062], [-3.086, 14.505, 15.173], [0.002, 4.411, 15.149], [0.0, 14.53, 15.154], [3.09, 14.499, 15.096], [1.48, 11.144, 16.902], [2.112, 14.496, 17.025], [0.044, 16.832, 16.037], [-2.119, 19.361, 16.811], [3.074, 18.079, 15.994], [1.05, 20.578, 16.871], [-1.533, 22.295, 17.29], [4.399, 20.966, 16.877], [1.515, 24.025, 16.905], [-1.095, 25.684, 16.762], [4.842, 24.245, 16.95], [2.994, 26.692, 16.069], [6.526, 18.384, 16.066], [-3.112, 21.408, 19.552], [4.111, 14.488, 19.448], [1.71, 16.856, 19.104], [-0.551, 19.28, 19.376], [4.976, 17.673, 19.106], [2.705, 19.904, 19.4], [0.444, 22.328, 19.479], [5.951, 20.68, 19.491], [3.553, 23.021, 19.384], [1.19, 25.498, 19.413], [0.683, 13.692, 19.469], [-1.656, 16.253, 19.167], [2.086, 28.491, 19.078], [1.28, 11.899, 21.894], [2.226, 14.996, 21.894], [-0.139, 17.319, 21.894], [-2.504, 19.642, 21.894], [3.172, 18.094, 21.894], [0.807, 20.417, 21.894], [-1.558, 22.74, 21.894], [4.118, 21.191, 21.894], [1.753, 23.514, 21.894], [-0.612, 25.837, 21.894], [5.064, 24.288, 21.894], [2.699, 26.612, 21.894], [6.484, 18.868, 21.894], [-2.977, 21.449, 24.457], [4.118, 14.48, 24.457], [1.753, 16.803, 24.457], [-0.612, 19.126, 24.457], [5.064, 17.577, 24.457], [2.699, 19.9, 24.457], [0.334, 22.223, 24.457], [6.011, 20.675, 24.457], [3.645, 22.998, 24.457], [1.28, 25.321, 24.457], [0.807, 13.706, 24.457], [-1.558, 16.029, 24.457], [2.226, 28.418, 24.457]]}, "work_of_adhesion_is_capped": "The calculated work to part is larger than the metal's own work of cohesion, so the work of adhesion is the latter. The work to part is the interface's, and a margin of under about 0.1 J/m² doesn't settle which would break first.", "run_times": ["search of a film's placings with PET-MAD (180 atoms): 149 s on 16 vCPUs (AMD EPYC).", "r²SCAN+rVV10 relaxation of a slab, 5 runs (52 to 180 atoms): 33 to 878 s each on 16 vCPUs (AMD EPYC, Intel Xeon).", "r²SCAN+rVV10 levels of a slab (180 atoms): 246 s on 16 vCPUs (Intel Xeon)."]}